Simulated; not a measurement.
{"formula": "BaSr2CuF8", "space_group": "P-1", "property": "magnetic ground state among collinear orders", "method": {"name": "r²SCAN+U (U = 3 eV on Cu)", "program": "dft", "known_error": "It can choose the wrong order, or give one to a crystal that really has none, and on three antiferromagnets of divalent Cu in our tests, r²SCAN with a U made the strongest coupling 1.3 to 1.9 times the measured one. Its competing phases and elements may have used any of our builds. Put on one zero, their energies agreed within 0.13 meV per atom in nine of ten, but about one magnetic run in fifty ended in another state."}, "notes": ["The moments are spins alone, and a site's is that within a sphere whose radius is about 0.4 of its atom's shortest bond.", "A label such as F2 counts that element's sites, in the structure's order.", "In our tests on five chlorides and bromides, the gap in r²SCAN with a U was up to 1.5 eV too narrow. We have tested no fluoride, whose gap may be several eV too narrow."], "caution": "Some of these results are doubtful; see the notes after them.", "values": {"magnetic_order": "ferromagnetic", "kind_of_order_is_decided_in_this_method": false, "net_moment_μB_per_formula_unit": 1.0, "magnetisation_T": 0.06, "site_moments_μB": {"Cu": 0.79, "F2": 0.05, "F3": 0.05}, "list_of_orders": [{"order": "spins opposed in none of the Cu–Cu pairs at 4.21 Å, all at 5.77 Å and all at 8.13 Å", "energy_meV_per_magnetic_atom": 0.0}, {"order": "spins opposed in none of the Cu–Cu pairs at 4.21 Å, all at 5.77 Å and none at 8.13 Å", "energy_meV_per_magnetic_atom": 0.0}, {"order": "spins opposed in none of the Cu–Cu pairs at 4.21 Å, none at 5.77 Å and all at 8.13 Å", "energy_meV_per_magnetic_atom": 0.0}, {"order": "parallel spins", "energy_meV_per_magnetic_atom": 0}, {"order": "spins opposed in all of the Cu–Cu pairs at 4.21 Å, none at 5.77 Å and all at 8.13 Å", "energy_meV_per_magnetic_atom": 0.1}]}, "structure": {"cell": {"a": 4.214, "b": 5.772, "c": 8.129, "alpha": 83.69, "beta": 87.86, "gamma": 84.04}, "sites": [["Ba", "1a", 0, 0, 0], ["Sr", "2i", 0.4884, 0.4734, 0.2637], ["Cu", "1b", 0, 0, 0.5], ["F", "2i", 0.039, 0.3264, 0.7544], ["F", "2i", 0.0538, 0.1779, 0.2928], ["F", "2i", 0.3749, 0.7803, 0.4735], ["F", "2i", 0.4811, 0.2674, 0.0141]], "relaxed_in": "r²SCAN+U (U = 3 eV on Cu)", "starting_structure": "a calculated one from the Alexandria database"}, "ground_state": {"method": "r²SCAN+U", "program": "dft", "energy_above_hull_meV_per_atom": 76}, "notes_on_the_results": {"notes": ["By their coarse meshes of k-points, the list's energies can be several meV off.", "The lowest orders that were compared lie within 1 meV per magnetic atom of each other, so in this method the crystal would order only below about 10 K, if at all, unless other pairs of spins couple more strongly.", "The magnetic order is undecided, since the lowest states are too close to rank with confidence. One of them has opposed spins and no net moment, and the values are for another.", "This is the lowest state found from nine collinear starts. The list's distances and energies, per Cu, are from rougher runs with fewer k-points, on the structure relaxed from parallel spins. With the full k-points, and relaxed only where that promised a gain, the best other state lies within 0.1 meV per Cu of it. The list leaves out further states, from +0.1 up.", "The electrons with a U may settle in several states, and this is the lowest that a search found in this cell."]}}